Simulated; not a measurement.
{"formula": "Cs3NiCl5", "space_group": "C2/m", "property": "lattice thermal conductivity", "of": {"temperature_K": 300}, "method": {"name": "harmonic phonons by finite displacements in r²SCAN+U+rVV10", "program": "Our DFT code for the forces and phonopy 4.13 for the interpolation, with our own scripts for the force constants and sums", "known_error": "In our tests of r²SCAN, 11 of 136 crystals with a measured structure had an imaginary mode, and in 7 crystals whose lowest mode was at 20i to 73i cm⁻¹, VASP's lay within 9 cm⁻¹ of it."}, "notes": ["Wavevectors q are in the reciprocal axes of the conventional cell.", "The remaining notes are on the crystal's structure and ground state.", "In our tests on five chlorides and bromides, the gap in r²SCAN with a U was up to 1.5 eV too narrow.", "r²SCAN+U+rVV10 can choose the wrong magnetic order, or give one to a crystal that really has none.", "With a U, an order of the d orbitals can distort a crystal far more than it really does."], "caution": "Some of these results are doubtful; see the notes after them.", "structure": {"cell": {"a": 12.862, "b": 12.797, "c": 9.584, "beta": 131.09}, "sites": [["Cs", "4g", 0, 0.162, 0], ["Cs", "4h", 0, 0.2531, 0.5], ["Cs", "4i", 0.3491, 0, 0.0204], ["Ni", "4i", 0.2336, 0, 0.4977], ["Cl", "4e", 0.25, 0.25, 0], ["Cl", "4i", 0.0004, 0, 0.3024], ["Cl", "4i", 0.2978, 0, 0.3276], ["Cl", "8j", 0.1603, 0.3601, 0.3145]], "relaxed_in": "r²SCAN+U+rVV10 (U = 2.4 eV on Ni)", "starting_structure": "a measured one from the Crystallography Open Database"}, "values": {"conductivity_W_per_m_K": null}, "ground_state": {"method": "r²SCAN+U+rVV10", "program": "our DFT code", "energy_above_hull_meV_per_atom": 50, "magnetic_order": "ferromagnetic", "kind_of_order_is_decided_in_this_method": false}, "notes_on_the_results": {"notes": ["No conductivity was calculated, since the Boltzmann equation needs every phonon to be real.", "There are imaginary modes at 6 of the 6 wavevectors that were calculated. The lowest calculated mode is 33i cm⁻¹ at q = (0, 0, 1/2). It has 57% of its kinetic energy on Cl, 22% on Ni and 21% on Cs. Cl moves furthest. So the crystal would distort at 0 K, unless zero-point motion prevents it. Heat can make such a structure stable, which harmonic phonons can't show.", "Its d or f orbitals are ordered, and how its modes split depends on which of their states the search found.", "The remaining notes are on the crystal's structure and ground state.", "The crystal's relaxation began in space group I4/mcm with 18 atoms in the primitive cell, and didn't keep that symmetry.", "The magnetic order is undecided, since the lowest states are too close to rank with confidence.", "The gap depends on the order: in r²SCAN+U+rVV10 and on the same k-points, another state, with opposed spins and no net moment, has a gap that is 0.07 eV wider."]}, "run_times": {"this_property": ["Our DFT code, r²SCAN+U+rVV10 single point, 142 runs (spin-polarised): from 32 s (18 atoms, 4×4×4 k-mesh) to 3.5 min (36 atoms, 32 k-points) on 16 vCPUs, summing to 4.6 h.", "Our DFT code, PBEsol+U single point, 4 runs (18 atoms, spin-polarised): from 10 s (2×2×2 k-mesh, light settings) to 22 s (16 k-points) on 4 vCPUs (AMD EPYC), summing to 63 s.", "Our DFT code, PBEsol+U single point (18 atoms, 4×4×4 k-mesh, spin-polarised): 17 s on 16 vCPUs (AMD EPYC).", "Our DFT code, PBEsol+U search for the lowest filling of the orbitals, 2 runs (18 atoms, 9 k-points, spin-polarised, light settings): 16 to 99 s each on 4 vCPUs (AMD EPYC).", "Our DFT code, PBEsol+U relaxation (18 atoms, 16 k-points, spin-polarised, 6 steps): 16 s on 16 vCPUs (AMD EPYC).", "Our DFT code, PBEsol+U single point with band energies, 2 runs (18 atoms, 4×4×4 k-mesh, spin-polarised): 27 s (bands at 41 k-points) and 40 s (bands at 67 k-points) on 16 vCPUs (AMD EPYC).", "Our DFT code, PBEsol+U DFPT permittivity and Born charges with their ground state (18 atoms, 3×3×3 k-mesh, spin-polarised): 5.1 min on 16 vCPUs (AMD EPYC).", "phonopy, phonon spectrum and thermal properties from given force constants (18 atoms): 9 s on 4 vCPUs (Intel Xeon).", "phonopy, phonon density of states from given force constants (18 atoms): 3 s on 4 vCPUs (Intel Xeon).", "Together these used 75 vCPU-hours."]}}